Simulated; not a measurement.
{"film": "borophosphosilicate glass with three B and two P to 14 Si", "guest": "Hf", "charge": "+1", "method": "Plane-wave PAW DFT in our DFT code, at Γ, in fixed periodic cells with one added atom of the guest. Many starts were proposed by a learned potential, and r²SCAN found every structure here, with a cutoff of 330 eV, coarse grids and a held total spin. Energies are single points at those structures, with a free spin and the program's search for lower electronic states, in r²SCAN, r²SCAN+rVV10 and PBEsol at 570 eV, and in HSE06 and DD-PBE0 at 510 eV. (The cutoffs are smooth, and the program's warnings quote their upper ends, 10% higher.) Another method may prefer another site, spin or path than r²SCAN's. DD-PBE0 is PBE0 with 1/ε∞ of exact exchange, here 0.46. A full shell with a wide gap was tested for a magnetic state only in r²SCAN. There is no spin–orbit coupling, and no thermal or zero-point term. A cell's highest filled and lowest empty Kohn–Sham levels are given where they lie at the guest, shifted for its images, which can put them outside the gap.", "cells": "The film is modelled by 5 periodic cells, with no surface, which were chosen from 12 for a low energy and a wide gap. Each was built from chosen groups, with no dangling bond, by Wooten, Winer and Weaire's bond switching on our own rough springs, at a chosen 2.18 g/cm³, so its chemistry is assumed, and a deposited film has more defects. The learned potential PET-MAD-S 1.6 then relaxed each, with or without a brief anneal, and kept whichever of 40 or more local disturbances lowered it, and r²SCAN+rVV10 relaxed it to zero stress. This record uses 2 of them.", "check_against_measurements": "This film and charge haven't been checked. In the method's main check, which it missed, singly charged ions' barriers in SiO₂ and As₂Se₃ were about a quarter too low. Six looser comparisons were from 56% too low to 31% too high, and four disputed or doubtful measurements were missed by factors of 2 to 9.", "known_errors": "Cells' barriers scatter by a median 21% of their mean. A missed chain leaves a barrier too high, and a missed site too low. Searched twice as hard from another seed, 11 barriers under 2.8 eV moved by a mean of 7% (37% at worst). Higher ones are usually too high: 11 moved by a mean of 12% (39% at worst), mostly downwards. The RPA, at r²SCAN's structures, differed from 113 full shells' barriers by a mean of 4%, and VASP's r²SCAN from 14 barriers by 1%. In cells four times as large, 9 barriers at charge +1 moved by a mean of 1.4%, and 3 other saddles weren't found again. Real films have rarer and deeper traps, and other defects, than a few small cells do.", "film_alone": {"atoms_in_a_cell": {"Si": 28, "B": 6, "P": 4, "O": 75}, "density_g_per_cm3": 2.26, "r²SCAN_permittivity_at_Γ_as_a_median_of_three_cells": {"static": 3.95, "optical": 2.19}, "gap_at_Γ_eV": {"r²SCAN": 5.89, "r²SCAN+rVV10": 5.76, "PBEsol": 5.25, "HSE06": 7.01, "DD-PBE0": 9.91}}, "definitions": "A cell's barrier is the highest top on the lowest chain of hops found that takes the guest from its lowest site to a site at least 10 Å away, and counts from the lowest site. The search, in r²SCAN, pulled the guest from the low sites in many directions, ran elastic bands between some of them, converged the saddles that mattered, and relaxed to both sides of each. The other methods were run only at the first site and r²SCAN's one or two highest tops, so they can miss their own highest. It's that atom's own barrier, with no field and no other defect. The charge is the whole cell's, and the barrier has no correction for its images. The film's strain energy is that of its atoms as they stand, with the guest taken away, over the untouched film. Its lasting change compares the last site with the first, each emptied and relaxed. Two of the film's atoms count as bonded up to 0.33 Å over their covalent radii's sum, unless both are Si, Ge, B or P and they share two or more N, O or C neighbours. A bond is listed as broken or made only if their distance also changes by over 0.5 Å, and a metal's contacts with metals, Si or Ge aren't listed.", "this_charge's_mean_energy_over_the_stablest_at_mid-gap_eV": {"r²SCAN": 0.0, "HSE06": 0.0}, "mean_barrier_eV": {"r²SCAN": 4.75, "r²SCAN+rVV10": 4.74, "PBEsol": 4.48, "HSE06": 4.77, "DD-PBE0": 5.15}, "methods_spread_percent_of_r²SCAN's": 14, "methods_agree_on_the_cells'_order": true, "rates": {"about": "log₁₀ of the rate a second of such a move, from each method's mean barrier, with an assumed prefactor of 10¹³ a second, no field, and the film and the charge unchanged. An error of 0.2 eV is 1.5 powers of ten at 400 °C.", "100 °C": {"r²SCAN": -51.2, "r²SCAN+rVV10": -51.0, "PBEsol": -47.5, "HSE06": -51.4, "DD-PBE0": -56.6, "r²SCAN's_slowest_and_fastest_cells": [-52.4, -49.9]}, "400 °C": {"r²SCAN": -22.6, "r²SCAN+rVV10": -22.5, "PBEsol": -20.5, "HSE06": -22.7, "DD-PBE0": -25.6, "r²SCAN's_slowest_and_fastest_cells": [-23.3, -21.9]}}, "by_cell": {"cell 1": {"search": "1092 pulls (186 of them drawing together atoms of the film that had lost a bond) and 28 bands met 527 sites and 35 converged saddles, in 64,770 force calls, of which the last 14,825 gained little or nothing.", "barrier_eV": {"r²SCAN": 4.85, "r²SCAN+rVV10": 4.84, "PBEsol": 4.63, "HSE06": 4.85, "DD-PBE0": 5.18}, "r²SCAN": {"lowest_site": {"film's_bonds_changed": {"broken": {"P–O": 3}, "made": {"P–O": 1}}, "neighbours_Å": "O 1.91, O 1.94, O 1.95, O 2.04, O 2.63", "guest's_Bader_charge_e": 2.71, "cell's_moment_μB": 1.0, "guest's_Hirshfeld_moment_μB": 0.03, "highest_filled_level": {"over_the_film's_valence_edge_eV": 1.71, "share_on_the_guest": 0.02}, "lowest_empty_level": {"over_the_film's_valence_edge_eV": 3.78, "share_on_the_guest": 0.05}, "film's_strain_energy_eV": 11.95, "atoms_within_3.6_Å_of_the_guest_xyz": "O -1.90 0.18 0.03; O 0.16 1.72 0.89; O 0.74 0.32 -1.78; O 0.70 -1.34 1.37; O -0.60 -2.23 -1.27; Si 1.40 2.39 1.63; O 2.64 1.42 1.26; Si -3.12 0.75 0.92; Si 0.36 0.12 -3.33; P 0.66 -1.84 2.88; B -0.96 -2.22 -2.64"}, "highest_top": {"distance_from_the_lowest_site_Å": 4.2, "film's_bonds_changed_since_then": {"broken": {"P–O": 1}, "made": {"P–O": 2}}, "neighbours_Å": "O 1.86, O 2.16, O 2.35, O 2.88", "guest's_Bader_charge_e": 2.2, "cell's_moment_μB": 1.0, "guest's_Hirshfeld_moment_μB": 0.82, "highest_filled_level": {"over_the_film's_valence_edge_eV": 1.89, "share_on_the_guest": 0.3}, "lowest_empty_level": {"over_the_film's_valence_edge_eV": 3.17, "share_on_the_guest": 0.77}, "film's_strain_energy_eV": 8.29, "atoms_within_3.6_Å_of_the_guest_xyz": "O -1.32 -0.73 -1.08; O 1.05 1.88 -0.19; O 1.33 -1.92 -0.31; O -2.75 0.25 0.81; O 1.37 0.66 2.88; O -0.66 -3.36 0.22; Si -2.82 -1.02 -1.70; O -1.21 0.82 3.16; P 0.59 -3.36 -0.70; O 3.42 -0.44 -0.61; P 1.78 3.09 0.38"}, "hops": [{"top_eV": 3.52, "neighbours_at_the_top_Å": "O 1.92, O 1.98, O 2.15, O 2.26", "next_site_eV": 2.17, "neighbours_there_Å": "O 1.91, O 1.97, O 2.27, O 2.52", "guest_moves_Å": 3.3, "film's_largest_move_Å": 5.4, "lesser_sites_passed": 8}, {"top_eV": 4.85, "neighbours_at_the_top_Å": "O 1.86, O 2.16, O 2.35, O 2.88", "next_site_eV": 1.99, "neighbours_there_Å": "O 1.92, O 2.04, O 2.21, O 2.38", "guest_moves_Å": 2.5, "film's_largest_move_Å": 1.3, "lesser_sites_passed": 1}, {"top_eV": 3.5, "top_is": "the highest point of a pull or a band, as no saddle converged", "neighbours_at_the_top_Å": "O 1.89, O 1.90, O 2.25, O 2.64, O 2.92", "next_site_eV": 1.57, "neighbours_there_Å": "O 1.90, O 1.92, O 2.12, O 2.66", "guest_moves_Å": 0.4, "film's_largest_move_Å": 1.6}, {"top_eV": 4.4, "top_is": "the highest point of a pull or a band, as no saddle converged", "neighbours_at_the_top_Å": "O 1.90, O 2.07, O 2.22, O 2.72, O 2.82", "next_site_eV": 2.07, "neighbours_there_Å": "O 1.91, O 2.01, O 2.25, O 2.31, O 2.48", "guest_moves_Å": 5.8, "film's_largest_move_Å": 4.3, "lesser_sites_passed": 5}, {"top_eV": 4.28, "neighbours_at_the_top_Å": "O 1.81, O 2.17, O 2.19, O 2.93", "next_site_eV": 2.68, "neighbours_there_Å": "O 1.76, O 2.08, O 2.22, O 2.54", "guest_moves_Å": 3.2, "film's_largest_move_Å": 6.0, "lesser_sites_passed": 4}, {"top_eV": 4.41, "neighbours_at_the_top_Å": "O 1.75, O 2.25, O 2.45, O 2.70, O 2.84", "next_site_eV": 4.25, "neighbours_there_Å": "O 1.75, O 2.19, O 2.26, O 2.87, O 2.97", "guest_moves_Å": 3.0, "film's_largest_move_Å": 0.5}], "film's_bonds_changed_at_the_end": {"broken": {"Si–O": 1, "P–O": 1}, "made": {"Si–O": 1, "P–O": 2}}, "lasting_change_in_the_film_eV": -4.11}}, "cell 2": {"search": "3 paths that a learned potential proposed, 373 pulls (107 of them drawing together atoms of the film that had lost a bond) and 12 bands met 212 sites and 27 converged saddles, in 26,991 force calls, of which the last 7,615 gained little or nothing.", "barrier_eV": {"r²SCAN": 4.66, "r²SCAN+rVV10": 4.65, "PBEsol": 4.32, "HSE06": 4.69, "DD-PBE0": 5.12}, "r²SCAN": {"lowest_site": {"film's_bonds_changed": {"broken": {"Si–O": 1, "P–O": 3}, "made": {"Si–O": 1, "P–O": 1}}, "neighbours_Å": "O 1.94, O 1.98, O 2.01, O 2.01, O 2.18, O 2.67", "guest's_Bader_charge_e": 2.78, "cell's_moment_μB": 1.0, "guest's_Hirshfeld_moment_μB": 0.01, "film's_strain_energy_eV": 14.84, "atoms_within_3.6_Å_of_the_guest_xyz": "O 0.88 1.18 1.25; O 0.56 -1.61 1.02; O -1.83 0.45 0.68; O 1.12 -0.71 -1.51; O -0.67 1.18 -1.71; O -2.02 -1.55 -0.79; Si -2.96 -0.45 0.02; Si 2.21 1.53 2.05; Si 1.43 -2.70 1.75; P -0.31 2.12 -2.80; Si 2.32 -1.27 -2.37; O 1.41 3.26 -0.42"}, "highest_top": {"distance_from_the_lowest_site_Å": 4.0, "film's_bonds_changed_since_then": {"broken": {"Si–O": 1, "P–O": 1}, "made": {"Si–O": 1, "P–O": 2}}, "neighbours_Å": "O 1.98, O 2.06, O 2.21, O 2.40", "guest's_Bader_charge_e": 2.11, "cell's_moment_μB": 1.0, "guest's_Hirshfeld_moment_μB": 0.65, "highest_filled_level": {"over_the_film's_valence_edge_eV": 2.4, "share_on_the_guest": 0.55}, "lowest_empty_level": {"over_the_film's_valence_edge_eV": 4.14, "share_on_the_guest": 0.6}, "film's_strain_energy_eV": 6.87, "atoms_within_3.6_Å_of_the_guest_xyz": "O 1.21 1.43 0.65; O 0.35 -1.75 -1.03; O -1.40 0.77 -1.53; O -1.20 -1.36 1.56; P 1.90 1.40 -0.81; Si -2.68 1.27 -0.60; Si -2.47 -0.27 1.89; O -3.12 0.12 0.46; Si -0.53 1.51 -2.92; O 3.25 0.46 -0.57; P 1.35 -2.37 -1.99; O 0.47 2.49 -2.26; O -1.84 0.94 2.71; O -2.24 2.60 0.22"}, "hops": [{"top_eV": 1.58, "neighbours_at_the_top_Å": "O 1.96, O 1.98, O 2.02, O 2.03, O 2.17, O 2.58", "next_site_eV": 0.05, "neighbours_there_Å": "O 1.93, O 1.96, O 1.99, O 2.01, O 2.18", "guest_moves_Å": 0.3, "film's_largest_move_Å": 1.1, "lesser_sites_passed": 3}, {"top_eV": 4.35, "neighbours_at_the_top_Å": "O 1.91, O 2.31, O 2.33, P 2.58, O 2.71", "next_site_eV": 3.13, "neighbours_there_Å": "O 1.97, O 2.05, O 2.19, O 2.35, P 2.52", "guest_moves_Å": 2.8, "film's_largest_move_Å": 2.7, "lesser_sites_passed": 6}, {"top_eV": 4.66, "neighbours_at_the_top_Å": "O 1.98, O 2.06, O 2.21, O 2.40", "next_site_eV": 2.5, "neighbours_there_Å": "O 1.95, O 1.98, O 2.04, O 2.67", "guest_moves_Å": 1.8, "film's_largest_move_Å": 3.0, "lesser_sites_passed": 4}, {"top_eV": 4.15, "neighbours_at_the_top_Å": "O 1.99, O 2.09, O 2.36, O 2.64", "next_site_eV": 3.22, "neighbours_there_Å": "O 1.76, O 2.15, O 2.34, O 2.55, O 2.76", "guest_moves_Å": 1.2, "film's_largest_move_Å": 2.7, "lesser_sites_passed": 1}, {"top_eV": 4.58, "neighbours_at_the_top_Å": "O 1.75, O 2.21, O 2.29, O 2.57, O 2.86", "next_site_eV": 2.76, "neighbours_there_Å": "O 1.95, O 2.02, O 2.17, O 2.27, O 2.35", "guest_moves_Å": 4.1, "film's_largest_move_Å": 2.5, "lesser_sites_passed": 2}, {"top_eV": 4.31, "neighbours_at_the_top_Å": "O 1.91, O 1.95, O 2.21, O 2.47, O 2.80", "next_site_eV": 3.91, "neighbours_there_Å": "O 1.93, O 1.98, O 2.14, O 2.25, O 2.38, O 2.96", "guest_moves_Å": 3.2, "film's_largest_move_Å": 2.1, "lesser_sites_passed": 1}], "film's_bonds_changed_at_the_end": {"broken": {"Si–O": 1, "B–O": 1, "P–O": 2}, "made": {"Si–O": 1, "B–O": 1, "P–O": 3}}, "lasting_change_in_the_film_eV": 1.73}}}, "doubts": ["Some of these results are doubtful; see the notes after them."], "notes_on_the_results": {"doubts": ["At the lowest site in cell 2, in r²SCAN, r²SCAN+rVV10, PBEsol, HSE06 and DD-PBE0, much of the spin lies in the film, away from the guest.", "In cell 2 the guest leaves the film damaged, so a lower way probably exists, which may be a collective one.", "In the single step over the highest top in cell 2, one of the film's atoms moves 0.8 Å, and the guest only 0.2 Å. That may be what frees the guest, or a lower chain may avoid it."]}, "run_times": ["further relaxations at one charge, in r²SCAN at the searches' cutoff, in our DFT code, 2 runs (114 atoms): 160 to 200 s each on one H100.", "a stretch of the search for hops, in r²SCAN at the searches' cutoff, in our DFT code, 8 runs (114 atoms): 258 to 4,254 s each on one H100.", "searches for saddles and their ends with a learned potential, and not DFT, 4 runs (114 atoms): 722 to 783 s each on one shared H100.", "bands that could complete a lower chain, in r²SCAN at the searches' cutoff, in our DFT code (114 atoms): 235 s on one H100.", "single points in r²SCAN, with the search for lower states, in our DFT code, 8 runs (113 to 114 atoms): 136 to 1,621 s each on 8 vCPUs (AMD EPYC 9755).", "single points in r²SCAN, then r²SCAN+rVV10, then PBEsol, with the search for lower states, in our DFT code, 5 runs (114 atoms): 205 to 342 s each on 8 vCPUs (AMD EPYC 9755).", "single points in HSE06, then DD-PBE0, with the search for lower states, in our DFT code, 5 runs (114 atoms): 25 to 46 s each on one H100.", "relaxations of the film with the guest taken out, in r²SCAN at the searches' cutoff, in our DFT code, 2 runs (113 atoms): 586 to 847 s each on 4 vCPUs (AMD EPYC 9755).", "saddles from proposed paths, in r²SCAN at the searches' cutoff, in our DFT code (114 atoms): 321 s on one H100."]}